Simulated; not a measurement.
{"formula": "Ir7Si", "space_group": "Fm-3m", "property": "relaxed structure and formation energy", "method": {"name": "r²SCAN", "program": "dft", "known_error": "On alloys and other crystals with few anions or none in our tests, it missed measured formation enthalpies by 0.05 eV per atom and volumes by 1.5% on average. Its competing phases and elements may have used one too. Put on one zero, their energies agreed within 0.13 meV per atom in nine of ten, but about one magnetic run in fifty ended in another state."}, "notes": ["A learned potential took the relaxation's first steps, and DFT finished it. No distortion of lower symmetry was looked for, except any that an order of spins or orbitals brings, so the crystal may be unstable against one.", "The values with spin–orbit coupling rest on a further run, with no atom moved. All the others leave it out.", "The hull is built from a list of measured and predicted phases of these elements, in the same method. Most of those were relaxed by a learned potential and then loosely by DFT, which in a few left the potential's cell as it was.", "In our tests the cohesive energies of 22 transition metals missed by 0.4 eV per atom on average, and a compound carries its elements' errors in proportion.", "The states at the Fermi level are averaged over about 0.1 eV.", "A label such as Ir1 counts that element's sites, in the structure's order.", "The formation energy is relative to fcc Ir and diamond Si.", "Our list of phases has no other structure of this formula, so none was compared."], "structure": {"cell": {"a": 7.65}, "sites": [["Ir", "4a", 0, 0, 0], ["Ir", "24d", 0, 0.25, 0.25], ["Si", "4b", 0.5, 0.5, 0.5]], "relaxed_in": "r²SCAN", "before_relaxation": {"source": "a calculated one from the Alexandria database", "space_group": "Fm-3m", "cell": {"a": 7.705}, "sites": [["Ir", "4a", 0, 0, 0], ["Ir", "24d", 0, 0.25, 0.25], ["Si", "4b", 0.5, 0.5, 0.5]]}}, "values": {"formation_energy_eV_per_atom": -0.104, "energy_above_hull_meV_per_atom": 109, "cohesive_energy_eV_per_atom": 6.92, "band_gap_eV": 0.0, "states_at_fermi_level_per_eV_per_atom": 0.54, "unenhanced_sommerfeld_coefficient_mJ_per_K2_per_mol_of_atoms": 1.28, "density_g_per_cm3": 20.38, "volume_Å3_per_atom": 13.99, "magnetic_order": "none", "formation_energy_with_spin_orbit_eV_per_atom": -0.106, "band_gap_with_spin_orbit_eV": 0.0, "states_at_fermi_level_with_spin_orbit_per_eV_per_atom": 0.59, "dimensions_of_bonding": 3, "is_polar": false, "nearest_neighbours_Å": {"Ir–Ir": 2.7, "Ir–Si": 2.7}, "neighbours": {"Ir1": "12 Ir at 2.70 Å [cuboctahedron]", "Ir2": "10 Ir at 2.70 Å and 2 Si at 2.70 Å [cuboctahedron]", "Si": "12 Ir at 2.70 Å [cuboctahedron]"}, "lowest_mixture_of_other_formulas": [{"formula": "Ir", "share_of_atoms": 0.688}, {"formula": "Ir3Si2", "space_group": "P-3m1", "share_of_atoms": 0.312, "formation_energy_eV_per_atom": -0.68, "structure_is_by_analogy": true}], "energy_above_that_mixture_meV_per_atom": 109}, "notes_on_the_results": {"notes": ["No lower state came from starting with parallel or opposed spins."]}, "run_times": {"relaxation_and_ground_state": ["The learned potential PET-MAD, first guess at the structure, which DFT may not use (8 atoms): 13 s on 4 vCPUs (AMD EPYC).", "r²SCAN single point, 13 runs: from 5 s (8 atoms, 432 k-points, light settings) to 32 s (16 atoms, 216 k-points, spin-polarised, light settings) on 4 vCPUs (AMD EPYC), summing to 2.2 min.", "r²SCAN single point, 2 runs (16 atoms, spin-polarised, light settings): 12 s (256 k-points) and 15 s (216 k-points) on 16 vCPUs (AMD EPYC).", "r²SCAN relaxation (8 atoms, 7×7×7 k-mesh, 4 steps): 8 s on 4 vCPUs (AMD EPYC).", "r²SCAN single point with band energies (8 atoms, 432 k-points, bands at 72 k-points): 13 s on 4 vCPUs (AMD EPYC).", "r²SCAN single point with density of states (8 atoms, 6×6×6 k-mesh, 12×12×12 k-mesh for the density of states): 8 s on 4 vCPUs (AMD EPYC).", "r²SCAN+SOC single point with density of states (8 atoms, 6×6×6 k-mesh, 12×12×12 k-mesh for the density of states): 9 s on 16 vCPUs (AMD EPYC).", "Together these used 21 vCPU-minutes."]}}